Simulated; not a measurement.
{"material": "amorphous SiO₂/largely crystalline HfO₂ with an oxide layer of 75% Po and 25% Lu", "family": "dipole layers between amorphous silica and largely crystalline hafnia", "design": {"dopant": "Lu", "codopant": "Po", "share": 75}, "added_cations_1e14_per_cm2": {"Lu": 1.81, "Po": 5.44}, "method": "Learned potentials made this structure. NEP89 quenched the two films, and PET-MAD relaxed them, and then, with every mass set to 25 u, melted the middle of the stack at 5000 K, held it at 3200 K for 4.5 ps, cooled it to 1400 K in 9 ps and then to 100 K, and relaxed it. r²SCAN at 500 eV (PAW, Γ point, dipole correction) then relaxed it for up to 12 steps, towards 0.12 eV/Å. Atoms tagged 0 stayed where the potentials put them, and those tagged 2 moved as one body. The undoped stacks' and crystalline oxides' values were calculated beforehand in the DFT code, with the same PAW files. A threshold shift is the vacuum step of a blank, which is the same stack with a layer of HfO₂, less this stack's.", "check_against_measurements": "This method missed its check: for six elements, differences between mean shifts were 0.32 V off, where 0.25 was allowed and predicting no change gives 0.44. That supports a large change's direction, and not its size. The other quantities are unchecked. No measured shift was compared for Lu. No measured shift was compared for Po.", "limits": "There is no silicon channel, gate metal or fixed charge, and the layer was put at the interface by hand. The potentials have no explicit long-range electrostatics. PET-MAD's energies favour large dipoles more than r²SCAN's do, so it probably exaggerates differences between layers. The slab's free faces can set its gap. The melt's height is fixed by an assumed volume for each oxide, which the added thickness mostly repeats.", "note": "This is one small glass. Its step scatters from glass to glass by 0.6 to 1.2 V, depending on the layer, so only the mean of many is a prediction. A state's shares are as the DFT code divides it among the atoms, and another division would give other shares.", "zero_of_the_shifts": "The blank only adds HfO₂ to HfO₂, which should shift nothing, yet its vacuum step lies 0.26 ± 0.05 V from that of the stack with no layer, for an unknown cause. So the zero of these shifts is unsure by about that much, and those from the blank were mostly more negative than the measured ones.", "threshold_shift_of_all_cells_V": {"mean": -0.796, "standard_error": 0.071, "cells": 125, "mean_from_the_stack_with_no_layer": -0.527}, "r2SCAN": {"vacuum_step_hafnia_less_silica_eV": -0.173, "slab_gap_eV": 2.399, "highest_filled_state_shares": {"O": 0.95, "Si": 0.0, "Hf": 0.05, "Po": 0.0, "Lu": 0.0}, "lowest_empty_state_shares": {"O": 0.51, "Si": 0.01, "Hf": 0.06, "Po": 0.42, "Lu": 0.0}, "threshold_shift_V": -1.502, "largest_force_left_eV_per_angstrom": 0.36, "dopants": {"Lu": {"effective_coordination_number": 5.13, "oxygen_bond_angstrom": 2.184, "share_of_its_oxygens_on_Si": 0.18, "share_of_its_oxygens_on_Hf": 0.64}, "Po": {"effective_coordination_number": 3.97, "oxygen_bond_angstrom": 2.117, "share_of_its_oxygens_on_Si": 0.4, "share_of_its_oxygens_on_Hf": 0.6}}, "Si_O_Si_bridges": 41, "oxygens_on_one_Si": 14, "O_O_bonds": 0}, "structure_from_the_learned_potentials": {"cell_angstrom": [10.5, 10.5, 30.0], "elements": "O O O Si O O O Si Si Si O O O O Si O O O O O O O O O O Si Si O O O Si Si O Si O O Si O O O Si Si Si O Si O O Si O O O O O O O O Si O Si O O Si Si O Si O Si Si O Si O O O Hf O O Hf O O Hf O O O Hf O O Hf Hf Hf O O Hf Hf O O O Hf Hf O O O O O O O Hf O Hf Hf Hf O O O O O O O Hf O O Hf O O Hf O Hf O O O Hf Hf O Hf O O O O O O O O Hf Hf O O O Po O O O O O Po O O O O Po Po Lu O O Po O Lu Po O", "tags": "10011101101011011000001010011010111000100000101001110010001011000011011122122111111212222111221121222212211112121222111122112111111121211222212111111111111111111111111", "positions_angstrom": [[5.183, 10.488, 14.369], [8.244, 7.063, 5.397], [1.873, 1.411, 7.216], [1.733, 1.227, 17.144], [3.636, 5.454, 12.551], [2.301, 6.284, 10.407], [1.326, 9.439, 7.485], [6.176, 5.526, 10.683], [9.617, 2.575, 9.809], [7.905, 9.722, 8.692], [6.296, 9.329, 16.381], [9.821, 8.393, 6.675], [3.899, 0.498, 11.986], [0.493, 2.096, 13.614], [4.308, 3.884, 6.605], [1.272, 0.082, 12.03], [6.464, 1.203, 12.347], [9.495, 9.501, 9.022], [7.973, 9.884, 5.481], [5.726, 4.216, 5.882], [7.394, 2.097, 5.749], [3.8, 10.243, 7.71], [6.5, 7.443, 14.701], [7.485, 3.846, 7.798], [7.337, 5.751, 9.575], [7.238, 3.66, 6.186], [0.405, 1.994, 6.965], [0.21, 2.215, 10.935], [5.094, 0.171, 18.478], [1.698, 5.361, 7.952], [6.818, 8.305, 11.125], [2.68, 9.256, 8.333], [2.854, 3.782, 10.56], [2.701, 9.962, 11.545], [8.209, 1.856, 10.278], [7.784, 0.582, 7.811], [1.443, 4.853, 6.421], [3.001, 4.612, 5.911], [4.543, 2.44, 13.768], [8.394, 4.509, 5.407], [8.338, 4.94, 8.656], [3.43, 1.327, 7.606], [1.965, 6.646, 8.891], [0.536, 7.417, 8.948], [7.719, 4.557, 13.152], [4.382, 4.26, 8.209], [9.367, 4.192, 9.683], [0.031, 8.687, 8.078], [7.431, 8.528, 7.654], [2.552, 9.686, 9.924], [6.155, 8.959, 12.446], [8.22, 3.176, 12.49], [0.649, 3.451, 6.329], [0.347, 5.81, 5.618], [6.984, 9.49, 9.996], [4.195, 2.248, 6.518], [9.213, 5.822, 5.933], [9.158, 5.789, 7.56], [4.977, 1.058, 13.084], [9.852, 1.128, 6.085], [5.686, 7.112, 10.722], [0.204, 1.269, 12.275], [8.248, 0.815, 6.258], [3.086, 7.684, 8.272], [8.273, 8.459, 6.238], [10.147, 2.132, 8.361], [2.481, 5.072, 11.489], [4.107, 3.45, 9.586], [3.798, 1.894, 9.078], [7.926, 1.701, 11.891], [2.948, 8.549, 12.303], [5.367, 4.135, 10.406], [9.272, 0.997, 22.327], [5.349, 9.834, 23.028], [5.4, 9.208, 20.925], [4.075, 2.691, 24.226], [5.548, 6.154, 22.715], [8.477, 9.598, 20.38], [10.109, 7.897, 18.637], [3.061, 4.627, 20.173], [3.432, 4.682, 15.653], [7.091, 8.109, 18.669], [2.552, 10.453, 16.43], [2.968, 7.717, 23.972], [1.093, 4.901, 12.303], [1.18, 4.367, 22.533], [5.442, 2.621, 22.685], [7.902, 0.954, 23.864], [0.51, 6.363, 22.515], [9.578, 3.515, 18.15], [0.158, 7.649, 13.363], [6.662, 9.821, 19.571], [2.728, 4.37, 23.835], [3.529, 9.672, 24.421], [9.034, 3.81, 22.09], [7.344, 6.932, 21.621], [0.11, 2.565, 22.792], [9.654, 0.848, 19.446], [6.147, 8.102, 23.517], [6.997, 5.942, 24.213], [3.934, 4.274, 22.19], [6.462, 4.34, 22.308], [5.464, 6.212, 17.226], [8.862, 9.475, 23.826], [1.274, 8.312, 23.063], [4.601, 0.005, 16.517], [8.051, 5.815, 19.008], [7.165, 7.34, 16.757], [9.057, 4.156, 20.042], [8.123, 7.576, 23.387], [1.507, 2.434, 16.127], [9.271, 2.624, 24.345], [0.41, 10.19, 20.39], [1.597, 2.7, 24.398], [1.698, 6.126, 24.276], [1.252, 0.708, 22.857], [9.662, 7.89, 21.924], [8.77, 7.419, 20.08], [4.913, 6.111, 20.371], [2.251, 6.462, 20.916], [10.359, 9.804, 22.264], [4.002, 7.744, 22.314], [7.638, 1.053, 18.834], [6.103, 5.253, 18.992], [6.286, 0.011, 24.603], [3.266, 6.292, 16.87], [3.405, 7.897, 18.267], [0.3, 4.74, 15.317], [2.71, 1.569, 18.359], [3.664, 7.901, 20.346], [5.949, 2.26, 18.606], [8.702, 8.356, 15.766], [8.034, 4.268, 23.711], [6.785, 3.746, 17.201], [6.565, 0.893, 22.299], [10.018, 5.817, 20.666], [7.114, 3.601, 19.772], [6.796, 2.707, 24.194], [9.427, 6.0, 23.723], [3.952, 0.895, 22.35], [4.153, 5.982, 24.234], [3.292, 1.132, 20.216], [2.827, 1.09, 23.996], [5.128, 1.906, 20.428], [5.167, 1.854, 16.603], [4.638, 3.885, 18.863], [4.343, 7.361, 13.293], [2.381, 2.814, 20.663], [8.997, 5.561, 13.332], [6.687, 5.315, 12.189], [10.188, 2.454, 20.391], [2.507, 5.299, 18.387], [10.036, 6.577, 11.857], [1.383, 7.347, 16.607], [8.568, 5.836, 16.35], [9.136, 0.718, 12.424], [3.56, 7.52, 15.104], [1.343, 8.777, 18.122], [1.72, 3.598, 14.453], [5.217, 3.61, 15.428], [7.047, 4.262, 14.565], [2.802, 9.644, 20.21], [7.19, 9.324, 14.413], [0.284, 0.667, 17.726], [10.233, 6.884, 15.303], [8.743, 3.803, 16.369], [8.272, 7.732, 11.487]]}, "structure_after_r2SCAN": {"cell_angstrom": [10.5, 10.5, 30.0], "elements": "O O O Si O O O Si Si Si O O O O Si O O O O O O O O O O Si Si O O O Si Si O Si O O Si O O O Si Si Si O Si O O Si O O O O O O O O Si O Si O O Si Si O Si O Si Si O Si O O O Hf O O Hf O O Hf O O O Hf O O Hf Hf Hf O O Hf Hf O O O Hf Hf O O O O O O O Hf O Hf Hf Hf O O O O O O O Hf O O Hf O O Hf O Hf O O O Hf Hf O Hf O O O O O O O O Hf Hf O O O Po O O O O O Po O O O O Po Po Lu O O Po O Lu Po O", "tags": "10011101101011011000001010011010111000100000101001110010001011000011011122122111111212222111221121222212211112121222111122112111111121211222212111111111111111111111111", "positions_angstrom": [[5.164, 10.365, 14.297], [8.244, 7.063, 5.397], [1.873, 1.411, 7.216], [1.786, 0.802, 16.813], [3.444, 5.389, 12.613], [2.336, 6.283, 10.39], [1.326, 9.439, 7.485], [6.152, 5.534, 10.631], [9.575, 2.55, 9.805], [7.905, 9.722, 8.692], [6.319, 9.075, 16.218], [9.821, 8.393, 6.675], [3.77, 0.494, 11.999], [0.392, 1.972, 13.638], [4.308, 3.884, 6.605], [1.133, -0.012, 11.983], [6.348, 1.175, 12.283], [9.495, 9.501, 9.022], [7.973, 9.884, 5.481], [5.726, 4.216, 5.882], [7.394, 2.097, 5.749], [3.8, 10.243, 7.71], [6.485, 7.303, 14.34], [7.485, 3.846, 7.798], [7.357, 5.769, 9.574], [7.238, 3.66, 6.186], [0.405, 1.994, 6.965], [0.122, 2.16, 10.956], [5.181, -0.149, 18.382], [1.698, 5.361, 7.952], [6.754, 8.304, 11.093], [2.68, 9.256, 8.333], [2.819, 3.767, 10.523], [2.603, 9.93, 11.554], [8.144, 1.841, 10.224], [7.784, 0.582, 7.811], [1.443, 4.853, 6.421], [3.001, 4.612, 5.911], [4.464, 2.356, 13.811], [8.394, 4.509, 5.407], [8.338, 4.94, 8.656], [3.43, 1.327, 7.606], [1.965, 6.646, 8.891], [0.536, 7.417, 8.948], [7.608, 4.518, 13.11], [4.382, 4.26, 8.209], [9.348, 4.173, 9.684], [0.031, 8.687, 8.078], [7.431, 8.528, 7.654], [2.521, 9.678, 9.919], [5.983, 8.949, 12.351], [8.096, 3.145, 12.417], [0.649, 3.451, 6.329], [0.347, 5.81, 5.618], [6.972, 9.494, 9.979], [4.195, 2.248, 6.518], [9.213, 5.822, 5.933], [9.158, 5.789, 7.56], [4.891, 0.989, 13.091], [9.852, 1.128, 6.085], [5.646, 7.103, 10.626], [0.09, 1.188, 12.284], [8.248, 0.815, 6.258], [3.086, 7.684, 8.272], [8.273, 8.459, 6.238], [10.147, 2.132, 8.361], [2.386, 5.041, 11.456], [4.089, 3.446, 9.581], [3.798, 1.894, 9.078], [7.81, 1.667, 11.83], [2.874, 8.533, 12.316], [5.348, 4.136, 10.389], [9.611, 0.502, 22.044], [5.687, 9.339, 22.745], [5.634, 8.737, 20.569], [4.414, 2.196, 23.942], [5.886, 5.66, 22.432], [8.61, 9.11, 19.998], [10.374, 7.533, 18.409], [3.392, 4.101, 19.968], [3.388, 4.518, 15.506], [7.209, 7.486, 18.3], [2.565, 10.24, 15.838], [3.307, 7.222, 23.688], [0.927, 4.843, 12.105], [1.519, 3.872, 22.249], [5.78, 2.126, 22.402], [8.241, 0.46, 23.58], [0.849, 5.869, 22.232], [9.84, 3.241, 17.81], [0.232, 7.474, 13.312], [6.831, 9.242, 19.123], [3.067, 3.875, 23.551], [3.868, 9.177, 24.137], [9.396, 3.306, 21.811], [7.663, 6.445, 21.346], [0.448, 2.07, 22.509], [9.725, 0.336, 19.149], [6.486, 7.608, 23.234], [7.335, 5.447, 23.929], [4.273, 3.78, 21.906], [6.801, 3.845, 22.025], [5.629, 5.674, 16.848], [9.201, 8.981, 23.542], [1.612, 7.817, 22.779], [4.544, -0.293, 16.385], [8.326, 5.303, 18.852], [7.118, 6.991, 16.325], [9.327, 3.689, 19.778], [8.462, 7.081, 23.103], [1.607, 2.241, 16.122], [9.61, 2.129, 24.062], [0.588, 9.661, 20.002], [1.936, 2.205, 24.114], [2.037, 5.631, 23.993], [1.591, 0.214, 22.574], [9.981, 7.433, 21.616], [9.05, 6.917, 19.821], [5.238, 5.635, 20.117], [2.556, 5.955, 20.771], [10.698, 9.31, 21.98], [4.34, 7.25, 22.03], [7.806, 0.51, 18.416], [6.396, 4.82, 18.679], [6.624, -0.484, 24.32], [3.346, 6.164, 16.708], [3.808, 7.746, 17.995], [0.406, 4.588, 15.211], [2.821, 0.71, 18.066], [3.929, 7.329, 20.071], [6.212, 1.826, 18.4], [8.682, 8.148, 15.461], [8.373, 3.773, 23.427], [7.02, 3.35, 17.009], [6.904, 0.398, 22.015], [10.329, 5.345, 20.388], [7.379, 3.134, 19.509], [7.134, 2.212, 23.91], [9.765, 5.506, 23.439], [4.29, 0.4, 22.066], [4.492, 5.488, 23.951], [3.674, 0.554, 19.957], [3.166, 0.596, 23.713], [5.424, 1.543, 20.238], [5.256, 1.518, 16.482], [4.872, 3.459, 18.576], [4.316, 7.31, 13.162], [2.702, 2.246, 20.265], [8.936, 5.455, 13.297], [6.627, 5.34, 12.143], [10.375, 1.926, 19.984], [2.88, 5.149, 18.309], [9.957, 6.485, 11.855], [1.57, 7.135, 16.466], [8.641, 5.636, 16.2], [8.997, 0.674, 12.391], [3.823, 7.502, 15.05], [1.55, 8.59, 18.152], [1.827, 3.386, 14.433], [5.242, 3.458, 15.554], [6.932, 4.207, 14.502], [2.964, 9.078, 20.096], [7.185, 9.192, 14.249], [0.362, 0.153, 17.4], [10.341, 6.758, 15.293], [8.928, 3.598, 16.114], [8.182, 7.782, 11.616]]}, "run_times": ["melt and quench of 2 cells with the learned potential PET-MAD, 64 runs (167 atoms): 2,198 to 5,566 s each on 4 vCPUs (AMD EPYC, Intel Xeon).", "r²SCAN relaxation, 126 runs (167 atoms): 464 to 2,508 s each on 16 vCPUs (AMD EPYC, Intel Xeon).", "HSE06 single point, 4 runs (167 atoms): 649 to 1,400 s each on 16 vCPUs (AMD EPYC, Intel Xeon)."]}